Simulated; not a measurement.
{"formula": "Ba8AuBi5", "space_group": "I-4", "property": "Mössbauer parameters", "of": {"nucleus": "197Au"}, "method": {"name": "r²SCAN+rVV10", "program": "dft", "known_error": "Those of linear gold(I) were 11 to 38% too small, and those of square-planar gold(III) up to 1.9 mm/s off, most of all where the measured one is near zero."}, "notes": ["Spin–orbit coupling is left out, which can move the gradients at and beside Au and Bi. In our tests it moved some heavy elements' by next to nothing, and Bi's in Bi₂Se₃ by over half.", "The line was fitted to shifts from −1.47 to +2.45 mm/s, so one outside that range may be further off.", "The remaining notes are on the crystal's structure and ground state.", "The ground state's two gaps alone don't show whether spin–orbit coupling has inverted the bands.", "Without spin–orbit coupling, the gap in r²SCAN+rVV10 of a compound of Pb, Bi or Po can be far wider than the real one, as it is in PbTe and Bi₂Te₃.", "With spin–orbit coupling a gap in r²SCAN+rVV10 is usually too narrow, unless the bands are inverted, so it needn't be nearer the real one than the gap without."], "structure": {"cell": {"a": 10.54, "c": 10.526}, "sites": [["Ba", "8g", 0.074, 0.181, 0.3108], ["Ba", "8g", 0.074, 0.3264, 0.9501], ["Au", "2a", 0, 0, 0], ["Bi", "2c", 0, 0.5, 0.25], ["Bi", "8g", 0.1281, 0.2514, 0.6291]], "relaxed_in": "r²SCAN+rVV10", "starting_structure": "a calculated one from the Alexandria database"}, "values": {"sites": {"Au": {"isomer_shift_mm_per_s": null, "quadrupole_splitting_mm_per_s": -0.15, "Vzz_1e21_V_per_m2": -1.45, "asymmetry": 0, "Vzz_axis": "along c"}}}, "ground_state": {"method": "r²SCAN+rVV10", "program": "dft", "energy_above_hull_meV_per_atom": 11, "magnetic_order": "none"}, "notes_on_the_results": {"notes": ["The parameters are for atoms at rest. Velocities are for the γ ray of 77.3 keV. The splitting has the sign of eQVzz, for the ground level's tabulated quadrupole moment Q of +547 mb (Stone, IAEA, INDC(NDS)-0833, 2021).", "At Au the isomer shift comes out as +7.61 mm/s.", "By Löwdin's projections in the DFT code, Au's d orbitals hold 9.82 electrons, and dxy + dx²−y² − (dxz + dyz)/2 − dz² is −0.01, with z along the axis of Vzz. These counts move charge from anions to cations, so they compare only between sites with like neighbours, and to about 0.03 electron. A positive imbalance makes Vzz more positive, but uneven p orbitals, which aren't counted, often outweigh it.", "The isomer shift is against a source in Pt, from the density at the nucleus by a straight line that is fitted to the measured shifts of 12 sites. It misses those by nearly a fifth of their range, so the shift isn't given as a value."]}, "run_times": {"this_property": ["r²SCAN+rVV10 single point with electric field gradients (14 atoms, 4×4×4 k-mesh): 66 s on 4 vCPUs (Intel Xeon).", "r²SCAN+rVV10 single point (14 atoms, 4×4×4 k-mesh): 50 s on 4 vCPUs (AMD EPYC).", "Together these used 7.7 vCPU-minutes."]}}